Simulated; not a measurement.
{"formula": "As4S3", "space_group": "Pnma", "property": "the elastic constants, and the bulk, shear and Young's moduli, in a hybrid", "method": {"name": "small strains in a hybrid, starting from the crystal as relaxed in r²SCAN0", "program": "dft", "run_in": "r²SCAN0", "as_run": ["The DFT code strained the relaxed crystal in r²SCAN0. Its stresses are corrected for a coarse k-mesh by runs of r²SCAN."], "in_general": "The crystal is strained slightly along each independent direction, in the hybrid that relaxed it and its own magnetic order. Each cell's atoms are relaxed on a coarse k-mesh, and r²SCAN's change of stress on a fine one corrects for that, except in a magnetic or correlated insulator, or where a strain nearly closes r²SCAN's gap. The moduli are Hill's means at 0 K. The DFT code relaxes the crystal and each strained cell's atoms, and gives the stresses. Our own scripts combine them and fit the constants.", "caveats": ["Another known form has the same space group, so a measurement may be of that."]}, "notes": ["The DFT code strained the relaxed crystal in r²SCAN0. Its stresses are corrected for a coarse k-mesh by runs of r²SCAN."], "values": {"bulk_modulus_in_GPa": 5, "shear_modulus_in_GPa": 3, "Young's_modulus_in_GPa": 8}, "structure": {"cell": {"a": 9.446, "b": 8.261, "c": 10.573}, "sites": [["As", "4c", 0.0068, 0.25, 0.0753], ["As", "4c", 0.162, 0.25, 0.5538], ["As", "8d", 0.1565, 0.6006, 0.786], ["S", "4c", 0.3906, 0.25, 0.6055], ["S", "8d", 0.1665, 0.0473, 0.4152]], "relaxed_in": "r²SCAN0", "starting_structure": "a measured one from the Crystallography Open Database"}, "notes_on_the_results": {"notes": ["Elastic constants in GPa (atoms relaxed under strains of about 1%, x along a and y in the plane of a and b): C₁₁ = 10.1, C₁₂ = 3.6, C₁₃ = 4.2, C₂₂ = 6.9, C₂₃ = 4.4, C₃₃ = 7.6, C₄₄ = 4.1, C₅₅ = 4.4, C₆₆ = 3.5.", "A polycrystal, by Hill's mean: bulk modulus 5.4 GPa, shear modulus 3.0 GPa, Young's modulus 7.5 GPa, Poisson's ratio 0.27.", "Held at r²SCAN0's lattice and not its own, and with its atoms relaxed, r²SCAN gives a bulk modulus of 5.4 GPa and a shear modulus of 3.0 GPa."]}, "run_times": {"this_calculation": ["r²SCAN relaxation in a fixed cell for the elastic constants, 7 runs (28 atoms, 24 k-points): from 33 s (6 steps) to 58 s (7 steps) on 16 vCPUs, summing to 4.5 min.", "r²SCAN0 relaxation in a fixed cell for the elastic constants, 6 runs (28 atoms, 4 k-points): from 39 s (6 steps) to 2.1 min (7 steps) on 16 vCPUs, summing to 5.9 min.", "r²SCAN single point for the elastic constants, 6 runs (28 atoms, 4 k-points): 17 s each on 4 vCPUs (Intel Xeon), summing to 1.7 min.", "r²SCAN single point for the elastic constants, 6 runs (28 atoms, 24 k-points): 7 to 14 s each on 16 vCPUs, summing to 54 s.", "Together these used 3.1 vCPU-hours."]}}